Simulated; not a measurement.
{"fragment": "CH3CHCHC(CH3)O", "formula": "C5H8O", "face": "IrAl(110)", "about": "Part of a network of reactions for the thermal atomic layer deposition of IrAl on itself. The slab was cut from the crystal at rev-vdW-DF2's lattice (a = 3.006 Å), and is 6.5 Å thick, with its lowest 50% of atoms held and Al and Ir outermost. In rev-vdW-DF2 it had the lowest surface energy, by only 1 to 3%, of 8 endings of 5 low-index faces that aren't polar, each in its smallest cell, at chemical potentials midway between those of the film's equilibria with its two neighbouring solids. In rev-vdW-DF2's tests of this slab with Cl, CO and an adatom, a finer k-mesh than the energies' moved an energy of adsorption by up to 0.04 eV (2.2%), a wider cell (where the site was the same) by 0.02 eV (1.0%), and more held layers by 0.08 eV (4.1%), where the percentages are of those energies' mean size.", "method": "Plane-wave PAW DFT. rev-vdW-DF2 made the structures and vibrations, from starts that learned potentials proposed, and r²SCAN+rVV10, optB88-vdW and RPBE are single points on those structures. optB88-vdW is close kin to rev-vdW-DF2, so their agreement shows little, and RPBE has no dispersion, so it binds large fragments too weakly. A star marks what is adsorbed. Each fragment is alone in its cell on a clean face, where a film that grows is crowded and rough. Energies are electronic, with no zero-point energy unless they say so. The slab is Al32Ir32, with its lowest 32 atoms held, in a cell of 1.02 nm² by 22.5 Å, with a dipole correction. Its k-mesh is 2×2 shifted for structures and 3×3 for energies, which are extrapolated from a Gaussian smearing of 0.2 eV. Each energy had a search for lower electronic states. rev-vdW-DF2's also tested for a magnet, and the other methods have spin only where it found one. Free molecules and solids were relaxed in rev-vdW-DF2 too, in cells and meshes of their own, and each method has one cutoff for them and the slab. Atoms count as bonded within 1.22 times the sum of their covalent radii plus 0.1 Å, and hollows of different stacking aren't told apart. Wavenumbers are with the slab held still, so by the reduced mass the stretch of a bond to one of its atoms is too low, by up to about half where that atom is much the lighter.", "search": "The learned potential PET-MAD relaxed 112 starts, which were made by docking it at random sites. It then tried 96 changes to the lowest. Another learned potential relaxed 144 more starts. DFT relaxed 5 of the proposed structures.", "known_errors": ["Against 9 binding energies of H, O and small molecules on Ru, Rh and Ir, derived from measurements, the mean absolute error was 0.33 eV (29% of the mean size) in rev-vdW-DF2, 0.49 (43%) in r²SCAN+rVV10, 0.33 (29%) in optB88-vdW and 0.29 (25%) in RPBE. In rev-vdW-DF2, all of them were too strong. RPBE's error is mostly that of NH₃ and two alkanes, which it binds too weakly or not at all. In rev-vdW-DF2, 7 differences between them of over 0.2 eV (0.61 on average) were 25% off, and 100% had the right sign. So rev-vdW-DF2 missed our pass mark (0.2 eV and 25%, with differences under 50% off and 85% right in sign). Trends between faces are barely tested. No measured case had a halogen, a precursor or a large ligand, or was on Mo or a compound.", "A random 75 early fragments were searched again, about three times as hard and from another seed. In rev-vdW-DF2 that found a state over 0.1 eV lower (3% of a mean formation energy) in 6 of them, by at most 0.8 eV. The larger ones among them had had about 50 to 65 starts on PET-MAD, where later ones have 112."], "adsorption_energy_eV": {"reaction": "CH3CHCHC(CH3)O(g) → CH3CHCHC(CH3)O*", "rev-vdW-DF2": -1.92, "r²SCAN+rVV10": -2.16, "optB88-vdW": -1.87, "RPBE": -0.39, "range": "1.77 eV, 112% of their mean size (0.29 eV without RPBE)", "signs": "agree"}, "formation_energy_eV": {"reaction": "5 CH4(g) + H2O(g) → CH3CHCHC(CH3)O* + 7 H2(g)", "rev-vdW-DF2": 3.48, "r²SCAN+rVV10": 3.92, "optB88-vdW": 3.44, "RPBE": 5.57, "range": "2.13 eV, 52% of their mean size (0.48 eV without RPBE)", "signs": "agree"}, "desorption": {"about": "Whole, by detailed balance with an ideal gas, assuming that every collision sticks with no barrier, on 15 sites a nm². It may react sooner. The adsorbate's atoms vibrate harmonically on a rigid slab, with imaginary modes and those under 50 cm⁻¹ raised to that, which understates the entropy of what is loosely bound.", "°C": [200, 300, 400], "rev-vdW-DF2_zero_point_change_on_adsorbing_eV": 0.04, "free_energy_of_adsorption_at_10_Pa_eV": {"rev-vdW-DF2": [-0.39, -0.08, 0.23], "r²SCAN+rVV10": [-0.64, -0.33, -0.02], "optB88-vdW": [-0.35, -0.03, 0.28]}, "log10_rate_constant_per_s": {"rev-vdW-DF2": [-0.3, 3.2, 5.6], "r²SCAN+rVV10": [-2.9, 1.0, 3.7], "optB88-vdW": [0.3, 3.6, 5.9], "range": [3.2, 2.6, 2.2]}, "unbound_at_this_structure_or_too_weakly_bound_for_a_rate_in": ["RPBE"]}, "in_rev-vdW-DF2": {"bonded": "C to 1 Ir (×3); O to 1 Al", "bonds_to_the_slab_Å": {"C5–Ir(s)": [2.19], "C7–Ir(s)": [2.28], "C9–Ir(s)": [2.35], "O14–Al(s)": [1.82]}, "own_bonds_Å": {"C1–C5": 1.52, "C5–C7": 1.49, "C7–C9": 1.44, "C9–C10": 1.51, "C9–O14": 1.36}, "bader_charge_e": -0.85, "bader_charges_e": {"C1": 0.01, "C5": -0.09, "C7": -0.1, "C9": 0.51, "C10": 0.03, "O14": -1.28}, "work_function_eV": {"clean": 5.22, "with_it": 4.63}, "d_band_centre_of_the_bonded_atoms_when_clean_eV": -1.69, "largest_move_of_a_slab_atom_Å": 0.2, "wavenumbers_cm-1": "74 91 117 177 205 242 256 273 286 319 396 434 504 583 592 817 861 915 926 982 1000 1012 1080 1102 1162 1248 1276 1352 1353 1389 1405 1427 1437 1438 2890 2915 2933 2954 2969 2989 3021 3037", "poses_and_their_eV_above_it_on_the_structures_mesh": [["C to 1 Ir (×3); O to 1 Al", 0.0], ["C to 1 Ir (×2); O to 1 Al", 0.07], ["C to 1 Ir (×3); O to 2 Al", 0.09], ["C to 1 Ir (×3); O to 1 Al and 1 Ir", 0.11], ["C to 1 Ir (×3); O to 2 Al and 1 Ir", 0.22]], "structure_Å": "C1 0.00 0.00 2.83; H2 -0.11 -0.30 3.88; H3 0.68 0.86 2.80; H4 -0.99 0.34 2.47; C5 0.55 -1.16 2.00; H6 1.54 -1.44 2.39; C7 -0.32 -2.36 2.02; H8 -1.28 -2.27 2.54; C9 0.27 -3.67 2.02; C10 -0.32 -4.76 2.89; H11 0.01 -5.76 2.57; H12 -1.41 -4.72 2.92; H13 0.08 -4.61 3.91; O14 1.61 -3.77 1.83; Ir(s) 0.98 -0.83 -0.12; Ir(s) -0.73 -3.21 -0.06; Al(s) 2.04 -3.28 0.13"}, "run_times": ["a search for a fragment's poses with the learned potential PET-MAD (78 atoms): 375 s on 16 vCPUs (AMD EPYC).", "relaxations with a learned potential, and not DFT (78 atoms): 22 s on one shared H100.", "rev-vdW-DF2 relaxation of a slab, 6 runs (64 to 78 atoms): 18 to 270 s each on 16 vCPUs (AMD EPYC, Intel Xeon).", "rev-vdW-DF2 single point on a slab, with a search for lower electronic states, 4 runs (64 to 78 atoms): 18 to 173 s each on 16 vCPUs (AMD EPYC).", "r²SCAN+rVV10 single point on a slab, with a search for lower electronic states, 2 runs (64 to 78 atoms): 67 to 112 s each on 16 vCPUs (AMD EPYC, Intel Xeon).", "optB88-vdW single point on a slab, with a search for lower electronic states, 2 runs (64 to 78 atoms): 24 to 29 s each on 16 vCPUs (AMD EPYC).", "RPBE single point on a slab, with a search for lower electronic states, 2 runs (64 to 78 atoms): 18 to 22 s each on 16 vCPUs (AMD EPYC).", "rev-vdW-DF2 force constants of an adsorbate by finite differences in the DFT code, 3 runs (78 atoms): 210 to 923 s each on 16 vCPUs (AMD EPYC, Intel Xeon)."]}